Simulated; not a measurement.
{"formula": "La3InS6", "space_group": "Cmc2_1", "property": "refractive index and optical absorption", "method": {"name": "r²SCAN+rVV10 by independent particles, moved to HSE06's gap, without excitons, local fields, phonons or spin–orbit coupling", "program": "dft", "known_error": "In our tests on 54 crystals with direct gaps over 1.2 eV, it missed the refractive index measured below the gap by 3% on average, while Abbe numbers were about a quarter too high, and absorption near the edge was often only half the measured."}, "notes": ["r²SCAN+rVV10 misplaces the f levels of La, so the transitions from or to them are unreliable.", "The onsets share the error of HSE06's gap. In our tests on 150 semiconductors to which it gave 1 to 4 eV, HSE06 missed the measured gap by 0.3 eV on average, and was up to about 1 eV too narrow in ionic ones.", "Coordinates of k are in the reciprocal axes of the conventional cell.", "The remaining notes are on the crystal's structure and ground state.", "The gap in r²SCAN+rVV10 is typically 20 to 30% too narrow, by our tests."], "values": {"refractive_index_at_long_wavelengths": 2.4, "electronic_permittivity": 5.78, "refractive_index_at_589_nm": 2.54, "refractive_index_at_589_nm_by_polarisation": {"along a": 2.53, "along b": 2.5, "along c": 2.59}, "birefringence_at_long_wavelengths": 0.067, "birefringence_at_589_nm": 0.082, "abbe_number": 14, "onset_of_direct_absorption_at_1_per_μm_eV": 3.39, "onset_above_band_gap_eV": 0.13, "onset_of_direct_absorption_at_10_per_μm_eV": 3.76, "direct_absorption_at_589_nm_per_μm": 0, "efficiency_of_an_ideal_solar_cell_0.5_μm_thick_by_direct_absorption_percent": 1.8}, "structure": {"cell": {"a": 11.186, "b": 13.965, "c": 6.84}, "sites": [["La", "4a", 0, 0.101, 0], ["La", "8b", 0.1869, 0.3995, 0.0746], ["In", "4a", 0, 0.303, 0.6111], ["S", "4a", 0, 0.2808, 0.2578], ["S", "4a", 0, 0.4656, 0.7657], ["S", "8b", 0.161, 0.0244, 0.287], ["S", "8b", 0.1686, 0.234, 0.7979]], "relaxed_in": "r²SCAN+rVV10", "starting_structure": "a calculated one from the Open Quantum Materials Database"}, "ground_state": {"method": "r²SCAN+rVV10", "program": "dft", "energy_above_hull_meV_per_atom": 23, "magnetic_order": "none"}, "notes_on_the_results": {"notes": ["Every transition is moved up by 0.56 eV, which makes the least direct gap 3.26 eV, as in HSE06. That is also its band gap.", "The transition across r²SCAN+rVV10's least direct gap, at the zone-boundary point k = (0, 1, 0), is weak: its Kane energy 2|p|²/m is 0.07 eV, as a mean over polarisations (0.00 along a, 0.00 along b and 0.22 along c). The first transition at that point whose mean Kane energy is 1 eV or more lies 0.49 eV higher.", "The polarisations' onsets lie close together: their spread, from where one reaches 1 per μm to where all do, is 0.06 eV.", "Up to 10 eV, the mean ε₂, smoothed by 0.1 eV, has peaks of 8.2 at 5.2 eV and 8.7 at 7.0 eV.", "The remaining notes are on the crystal's structure and ground state.", "The crystal lies 23 meV per atom above another structure of this formula, a measured one (COD 2107394) in space group P2_12_12."]}, "run_times": {"this_property": ["HSE06 single point with band energies (20 atoms, 16 k-points, bands at 3 k-points): 27 s on 16 vCPUs (AMD EPYC).", "r²SCAN+rVV10 single point with independent-particle optics (20 atoms, 36 k-points, 250 bands, k·p interpolation between the k-points): 4.8 min on 4 vCPUs (Intel Xeon).", "r²SCAN+rVV10 single point with independent-particle optics (20 atoms, 36 k-points, 1 k-point for the optics, 114 empty bands): 1.7 min on 4 vCPUs (Intel Xeon).", "Together these used 33 vCPU-minutes."]}}